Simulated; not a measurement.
{"formula": "Ca3NiC4", "space_group": "C2/m", "property": "Bader charges", "method": {"name": "r²SCAN, with Bader's analysis of the density", "program": "our DFT code", "known_error": "In our tests on over 100 crystals, our DFT code's and VASP's mean charges of an element differed by 0.01 e in the median, and by about 0.3 e at most, in perchlorates, where our DFT code's match a calculation with all the electrons."}, "notes": ["Sites are numbered by element in the order of the structure's list, and are given only where an element's atoms differ by 0.05 e or more.", "A Bader charge is not an oxidation state: in a salt it's usually smaller, and in an alloy it also counts how the atoms share the space.", "Our own script averages the atoms' charges, and gives any maximum of the density on a bond between two like atoms of a non-metal or metalloid to those atoms.", "Electrons between the atoms, as in an electride, count as an atom's unless the density has a maximum there."], "caution": "The crystal's structure or ground state is in some doubt; see the notes after the results.", "values": {"mean_charges_e": {"Ca": 1.41, "Ni": -0.33, "C": -0.97}, "charges_of_unlike_sites_e": {"Ca1": 1.34, "Ca2": 1.44, "C1": -0.92, "C2": -1.02}, "mean_basin_volumes_Å3": {"Ca": 13.5, "Ni": 18.2, "C": 16.1}}, "structure": {"cell": {"a": 16.545, "b": 3.673, "c": 4.072, "beta": 96.41}, "sites": [["Ca", "2a", 0, 0, 0], ["Ca", "4i", 0.1777, 0, 0.7231], ["Ni", "2d", 0, 0.5, 0.5], ["C", "4i", 0.3303, 0, 0.7576], ["C", "4i", 0.4028, 0, 0.662]], "relaxed_in": "r²SCAN", "starting_structure": "a calculated one from the Open Quantum Materials Database"}, "ground_state": {"method": "r²SCAN", "program": "our DFT code", "energy_above_hull_meV_per_atom": 64, "magnetic_order": "none"}, "notes_on_the_results": {"notes": ["The remaining notes are on the crystal's structure and ground state.", "Started from a learned potential's guess instead, DFT relaxes the crystal into another form, with space group C2/m and 15.43 Å³ per atom, which is 4 meV per atom lower."]}, "run_times": {"this_property": ["Our DFT code, r²SCAN single point with Bader charges (8 atoms, 800 k-points): 11 s on 16 vCPUs (AMD EPYC)."]}}